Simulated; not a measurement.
{"formula": "Bi2Cu(SeO3)4", "space_group": "P2_1/c", "property": "band gap and magnetic moments under pressure", "method": {"name": "r²SCAN, from cells of slightly less and more volume with the shape and atoms relaxed, at 0 K", "program": "dft", "known_error": "In our tests of r²SCAN on nine mostly stiff crystals without moments, the gap's dE/d ln V was on average 1.0 eV from the measured one and its dE/dP 7 meV per GPa, though a soft crystal's error per GPa can be many times that, and those tests say nothing of a magnet's slopes."}, "notes": ["The slopes leave out spin–orbit coupling, which can change them.", "The remaining notes are on the crystal's structure and ground state.", "r²SCAN can choose the wrong magnetic order, or give one to a crystal that really has none."], "caution": "Some of these results are doubtful; see the notes after them.", "structure": {"cell": {"a": 10.625, "b": 7.289, "c": 8.163, "beta": 110.78}, "sites": [["Bi", "4e", 0.4017, 0.1196, 0.2517], ["Cu", "2a", 0, 0, 0], ["Se", "4e", 0.1314, 0.1659, 0.3864], ["Se", "4e", 0.3096, 0.672, 0.3576], ["O", "4e", 0.0476, 0.1321, 0.8276], ["O", "4e", 0.1471, 0.1117, 0.1872], ["O", "4e", 0.2959, 0.2247, 0.4784], ["O", "4e", 0.3151, 0.6155, 0.5623], ["O", "4e", 0.408, 0.5158, 0.306], ["O", "4e", 0.42, 0.6441, 0.9172]], "relaxed_in": "r²SCAN", "starting_structure": "a calculated one from the Materials Project"}, "values": {"gap_slope_with_pressure_meV_per_GPa": 8.8, "gap_slope_with_log_volume_eV": -0.33, "least_direct_gap_slope_with_log_volume_eV": -2.63, "log_moment_slope_with_log_volume": 0.0, "hydrostatic_bulk_modulus_GPa": 37.9}, "ground_state": {"method": "r²SCAN", "program": "dft", "energy_above_hull_meV_per_atom": 0, "band_gap_eV": 1.66, "band_gap_with_spin_orbit_eV": 1.64, "magnetic_order": "ferromagnetic", "kind_of_order_is_decided_in_this_method": false}, "notes_on_the_results": {"notes": ["With 2% less and more volume (steps of 0.02 in ln V), and the shape and atoms relaxed, in the same magnetic order, the pressure changes by +0.81 and −0.70 GPa, which is a bulk modulus of 37.9 GPa. Each 1% of volume changes a by 0.47%, b by 0.47% and c by 0.02%, and the angles too.", "The r²SCAN gap changes by +6 meV when squeezed and by −7 meV when stretched, so dE/d ln V is −0.33 eV and dE/dP is 8.8 meV per GPa.", "The least direct gap changes by +52 meV when squeezed and by −53 meV when stretched, so its dE/d ln V is −2.63 eV and its dE/dP is 69.5 meV per GPa.", "The integral of the spin density's size, which is 0.06 μB per atom, changes by +0.01% when squeezed and by −0.01% when stretched, so d ln m/d ln V is 0.00. The net moment doesn't change.", "A slope of under 1 eV in the volume is within the method's error, so even its sign is unsure.", "The remaining notes are on the crystal's structure and ground state.", "The magnetic order is undecided, since the lowest states are too close to rank with confidence.", "Without a U, the gap in r²SCAN of a compound with moments on an open d shell can be several times too narrow."]}, "run_times": {"this_property": ["r²SCAN relaxation in a fixed cell, 9 runs (38 atoms, 72 k-points, spin-polarised): from 95 s (4 steps) to 5.0 min (8 steps) on 16 vCPUs, summing to 23 min.", "r²SCAN single point with band energies, 3 runs (38 atoms, 72 k-points, bands at 42 k-points, spin-polarised): 62 to 69 s each on 16 vCPUs (AMD EPYC), summing to 3.3 min.", "Together these used 6.9 vCPU-hours."]}}